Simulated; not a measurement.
{"series": "Ions by the loss of chd from Ru(chd)L (L neutral), in the gas", "what_changes": "the ligand L", "about": "These values are gathered from the members' own records, and the series may have further members that aren't given here. A pair of members is compared in the methods that have both. The methods disagree on it if two put it in opposite orders, each by more than any stated margin, and it's otherwise too close to tell if one is within that margin. Signs are counted likewise. A percentage is null where the mean size is within the margin. Agreement between methods doesn't show that they're right.", "quantities": [{"quantity": "the threshold at 0 K of dissociative ionisation, in eV", "methods_and_checks": ["A threshold is the least energy that an electron has to bring for the parts at rest, with no barrier or resonance calculated, and a negative one means that the step gives out energy. Single points in PySCF, in a triple-zeta basis with diffuse functions (quadruple zeta for CCSD(T)), on ωB97X-D3(BJ) structures, with a shared spin–orbit shift and, unless the value is vertical, zero-point energy. A member may never have been made. Each ion has the lowest form that any start reached. Other isomers weren't searched for, and may lie lower. The check that follows covers only the members that are marked as within it. On 16 measured thresholds of dissociative ionisation (of halomethanes, three hydrides and three carbonyls), ωB97M-V is off by a mean of 0.25 eV (2.1%), which passes the limit of 3% that was set beforehand, as do its trends."], "members": [{"member": "e⁻ + Ru(C6H6)(chd) → Ru(C6H6)⁺ + chd + 2 e⁻ (L = C6H6, benzene)", "ωB97M-V": 9.53, "PBE0-D3(BJ)": 9.78, "r²SCAN-D4": 10.01, "B2GP-PLYP-D3(BJ)": 10.39}, {"member": "e⁻ + Ru(PhEt)(chd) → Ru(PhEt)⁺ + chd + 2 e⁻ (L = PhEt, ethylbenzene)", "ωB97M-V": 9.43, "PBE0-D3(BJ)": 9.65, "r²SCAN-D4": 9.85, "B2GP-PLYP-D3(BJ)": 10.27}, {"member": "e⁻ + Ru(chd)(CO) → Ru(CO)⁺ + chd + 2 e⁻ (L = CO, carbonyl)", "note": "ωB97M-V lies 0.32 eV outside the other functionals' range for this value, so the main value is unsure. In smaller compounds of transition metals where it did so, CCSD(T) usually lay towards the others.", "ωB97M-V": 9.87, "PBE0-D3(BJ)": 10.18, "r²SCAN-D4": 10.51, "B2GP-PLYP-D3(BJ)": 10.65}], "agreement": {"margin": 0.05, "all methods": {"on_each_member's_sign": {"agree": 3, "disagree": 0}, "on_each_pair's_order": {"agree": 3, "disagree": 0}}, "PBE0-D3(BJ) against ωB97M-V": {"on_each_member's_sign": {"agree": 3, "disagree": 0}, "on_each_pair's_order": {"agree": 3, "disagree": 0}, "mean_difference": 0.26, "mean_absolute_difference_as_percent_of_the_mean_size": 2.7, "mean_absolute_difference_in_changes_between_members_as_percent_of_their_mean_size": 20.5}, "r²SCAN-D4 against ωB97M-V": {"on_each_member's_sign": {"agree": 3, "disagree": 0}, "on_each_pair's_order": {"agree": 3, "disagree": 0}, "mean_difference": 0.513, "mean_absolute_difference_as_percent_of_the_mean_size": 5.3, "mean_absolute_difference_in_changes_between_members_as_percent_of_their_mean_size": 50.0}, "B2GP-PLYP-D3(BJ) against ωB97M-V": {"on_each_member's_sign": {"agree": 3, "disagree": 0}, "on_each_pair's_order": {"agree": 3, "disagree": 0}, "mean_difference": 0.827, "mean_absolute_difference_as_percent_of_the_mean_size": 8.6, "mean_absolute_difference_in_changes_between_members_as_percent_of_their_mean_size": 18.2}}}, {"quantity": "the threshold at 0 K of dissociative attachment, with the electron on what remains, in eV", "methods_and_checks": ["A threshold is the least energy that an electron has to bring for the parts at rest, with no barrier or resonance calculated, and a negative one means that the step gives out energy. Single points in PySCF, in a triple-zeta basis with diffuse functions (quadruple zeta for CCSD(T)), on ωB97X-D3(BJ) structures, with a shared spin–orbit shift and, unless the value is vertical, zero-point energy. A member may never have been made. Each ion has the lowest form that any start reached. Other isomers weren't searched for, and may lie lower. Thresholds of attachment aren't checked against measurements."], "members": [{"member": "e⁻ + Ru(C6H6)(chd) → Ru(C6H6)⁻ + chd (L = C6H6, benzene)", "ωB97M-V": 3.12, "PBE0-D3(BJ)": 3.06, "r²SCAN-D4": 3.03, "B2GP-PLYP-D3(BJ)": 3.54}, {"member": "e⁻ + Ru(PhEt)(chd) → Ru(PhEt)⁻ + chd (L = PhEt, ethylbenzene)", "ωB97M-V": 3.2, "PBE0-D3(BJ)": 3.14, "r²SCAN-D4": 3.09, "B2GP-PLYP-D3(BJ)": 3.62}, {"member": "e⁻ + Ru(chd)(CO) → Ru(CO)⁻ + chd (L = CO, carbonyl)", "note": "In the reference determinant of B2GP-PLYP-D3(BJ), Ru(CO)⁻ is a mixture of spins (⟨S²⟩ is 1.43, against 0.75 for a pure doublet), which makes B2GP-PLYP-D3(BJ) less sure.", "ωB97M-V": 1.55, "PBE0-D3(BJ)": 1.56, "r²SCAN-D4": 1.52, "B2GP-PLYP-D3(BJ)": 1.9}], "agreement": {"margin": 0.05, "all methods": {"on_each_member's_sign": {"agree": 3, "disagree": 0}, "on_each_pair's_order": {"agree": 3, "disagree": 0}}, "PBE0-D3(BJ) against ωB97M-V": {"on_each_member's_sign": {"agree": 3, "disagree": 0}, "on_each_pair's_order": {"agree": 3, "disagree": 0}, "mean_difference": -0.0367, "mean_absolute_difference_as_percent_of_the_mean_size": 1.7, "mean_absolute_difference_in_changes_between_members_as_percent_of_their_mean_size": 4.2}, "r²SCAN-D4 against ωB97M-V": {"on_each_member's_sign": {"agree": 3, "disagree": 0}, "on_each_pair's_order": {"agree": 3, "disagree": 0}, "mean_difference": -0.0767, "mean_absolute_difference_as_percent_of_the_mean_size": 2.9, "mean_absolute_difference_in_changes_between_members_as_percent_of_their_mean_size": 4.8}, "B2GP-PLYP-D3(BJ) against ωB97M-V": {"on_each_member's_sign": {"agree": 3, "disagree": 0}, "on_each_pair's_order": {"agree": 3, "disagree": 0}, "mean_difference": 0.397, "mean_absolute_difference_as_percent_of_the_mean_size": 15.1, "mean_absolute_difference_in_changes_between_members_as_percent_of_their_mean_size": 4.2}}}]}